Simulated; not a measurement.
{"formula": "Pr2Fe2O3S2", "space_group": "I4/mmm", "property": "electric field gradients and quadrupole couplings", "method": {"name": "r²SCAN", "program": "our DFT code", "known_error": "In our tests on 74 crystals, none a known magnet or with a U, 83 quadrupole couplings lay typically 10% from the measured ones, but small ones can be far off, and in four salts with nearly degenerate d orbitals Fe's Mössbauer splittings were mostly 1.6 to 3 times too large."}, "notes": ["The gradients are for atoms at rest. Vzz is the tensor's principal value of largest size. A coupling is the size of eQVzz/h, for the isotope's tabulated quadrupole moment Q (Stone, IAEA, INDC(NDS)-0833, 2021). A site's number counts its element's sites in the structure's order.", "Any hyperfine field from the 4f moments of Pr is left out.", "The remaining notes are on the crystal's structure and ground state.", "Pr is calculated as trivalent, with its 4f electrons held in the core, so their moment and levels are left out. Its PAW file is pslibrary's, regenerated with an added f projector that was set by agreement with VASP.", "Pr's filled 4f level can really lie above the anions' bands, and narrow the gap greatly.", "r²SCAN can choose the wrong magnetic order, or give one to a crystal that really has none.", "r²SCAN puts the magnetic metals Cr, Fe and Co too low in energy beside many of their compounds, so this crystal's energy above the hull may be too high."], "caution": "The crystal's structure or ground state is in some doubt; see the notes after the results.", "values": {"sites": {"Pr": {"Vzz_1e21_V_per_m2": null}, "Fe": {"Vzz_1e21_V_per_m2": 8.36, "asymmetry": 0.14}, "O1": {"Vzz_1e21_V_per_m2": -3.95, "asymmetry": 0.14, "Vzz_axis": "along c", "isotope": "17O", "quadrupole_coupling_size_MHz": 2.45, "highest_NQR_line_MHz": 0.731}, "O2": {"Vzz_1e21_V_per_m2": 0.86, "asymmetry": 0.0, "Vzz_axis": "along c", "isotope": "17O", "quadrupole_coupling_size_MHz": 0.531, "highest_NQR_line_MHz": 0.159}, "S": {"Vzz_1e21_V_per_m2": -3.66, "asymmetry": 0.0, "isotope": "33S", "quadrupole_coupling_size_MHz": 6.15, "highest_NQR_line_MHz": 3.07}}}, "structure": {"cell": {"a": 4.009, "c": 17.925}, "sites": [["Pr", "4e", 0, 0, 0.1815], ["Fe", "4c", 0, 0.5, 0], ["O", "2a", 0, 0, 0], ["O", "4d", 0, 0.5, 0.25], ["S", "4e", 0, 0, 0.4069]], "relaxed_in": "r²SCAN", "starting_structure": "a calculated one from the Materials Project"}, "ground_state": {"method": "r²SCAN", "program": "our DFT code", "energy_above_hull_meV_per_atom": 55, "magnetic_order_without_4f_moments": "antiferromagnetic"}, "notes_on_the_results": {"notes": ["In 10²¹ V/m², Vzz comes out as +8.41 (asymmetry 0.00) at Pr. That isn't given as a value, since the 4f electrons are frozen as a round shell, which leaves out their own gradient.", "By Löwdin's projections, O1's p orbital along the axis of Vzz holds 1.78 electrons, and the two across it 1.70 each on average; O2's p orbital along the axis of Vzz holds 1.66 electrons, and the two across it 1.65 each on average. These counts move charge from anions to cations, so they compare only between sites with like neighbours, and to about 0.03 electron. In our tests an imbalance of under 0.2 electron followed the gradient poorly.", "The gradients are those of the magnetic state, whose order, uneven filling of the orbitals or slight distortion can give a site a gradient or an asymmetry that the structure's symmetry forbids. Where it makes a site's atoms differ, the largest is given. Vzz runs from −3.66 to −2.52 at S. An NQR line leaves out the hyperfine field of that order, which would split it.", "The remaining notes are on the crystal's structure and ground state.", "Without a U, the gap in r²SCAN of a compound with moments on an open d shell can be several times too narrow."]}, "run_times": {"this_property": ["Our DFT code, r²SCAN single point with electric field gradients (36 atoms, 75 k-points, spin-polarised): 31 s on 16 vCPUs (AMD EPYC).", "Our DFT code, r²SCAN single point (36 atoms, 75 k-points, spin-polarised): 43 s on 16 vCPUs (AMD EPYC).", "Together these used 20 vCPU-minutes."]}}